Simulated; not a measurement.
{"formula": "NaOsO3", "space_group": "Pnma", "property": "formation and cohesive energy", "units": {"formation energy": "eV per atom", "cohesive energy": "eV per atom"}, "notes": ["These energies are for 0 K, without zero-point motion, and without spin–orbit coupling unless their method names it.", "The starting structure is a calculated one from the Materials Project, with 20 atoms in the primitive cell.", "Each ground state has the lowest of a few collinear magnetic orders, which needn't be the real crystal's.", "A method without structure_from relaxed the crystal itself. Its time sums all of its runs on this crystal, with any search of magnetic orders. A method with structure_from starts from that ground state, whose runs its time leaves out, and so does one with relaxed_again_from, which then relaxes the crystal by its own method. Runs on elements and free atoms, which many crystals share, are mostly left out too. Machines differ, so like runs' times can differ severalfold. K-points are counted before symmetry."], "notes_on_several_methods": [{"methods": ["BLYP", "PBEsol", "optB86b-vdW", "optB88-vdW", "rev-vdW-DF2", "vdW-DF-cx", "vdW-DF3-opt2"], "note": "The ground state's runs didn't search the filling of the open d or f shell, so a state of lower energy, perhaps with a gap, may have been missed."}], "calculated": {"the local density approximation": [{"method": "LDA", "program": "our DFT code", "notes": ["Its PAW files were made for PBE, and in tests two programs' LDA formation energies typically differed by 0.01 eV per atom, and by 0.02 in oxides."], "values": {"formation energy": -1.576}, "magnetic_order": "none", "vCPU_hours": 0.43, "longest_run": "Our DFT code, LDA relaxation (20 atoms, 200 k-points, 6 steps): 19 s on 16 vCPUs (Intel Xeon)"}], "GGAs": [{"method": "BLYP", "program": "our DFT code", "values": {"formation energy": -1.389}, "magnetic_order": "antiferromagnetic", "vCPU_hours": 1.9, "longest_run": "Our DFT code, BLYP single point with band energies (20 atoms, 200 k-points, bands at 182 k-points, spin-polarised): 38 s on 16 vCPUs (Intel Xeon)"}, {"method": "PBE", "program": "our DFT code", "values": {"formation energy": -1.254}, "magnetic_order": "antiferromagnetic", "vCPU_hours": 1.7, "longest_run": "Our DFT code, PBE relaxation (20 atoms, 200 k-points, spin-polarised, 6 steps): 27 s on 16 vCPUs (Intel Xeon)"}, {"method": "PBEsol", "program": "our DFT code", "values": {"formation energy": -1.317}, "magnetic_order": "antiferromagnetic", "vCPU_hours": 1.7, "longest_run": "Our DFT code, PBEsol single point with band energies (20 atoms, 420 k-points, bands at 314 k-points, spin-polarised): 29 s on 16 vCPUs (AMD EPYC)"}, {"method": "revPBE", "program": "our DFT code", "values": {"formation energy": -1.11}, "magnetic_order": "antiferromagnetic", "vCPU_hours": 3.5, "longest_run": "Our DFT code, revPBE relaxation (20 atoms, 392 k-points, spin-polarised, 6 steps): 72 s on 16 vCPUs (Intel Xeon)"}, {"method": "RPBE", "program": "our DFT code", "values": {"formation energy": -1.101}, "magnetic_order": "antiferromagnetic", "vCPU_hours": 3.3, "longest_run": "Our DFT code, RPBE single point with band energies (20 atoms, 392 k-points, bands at 183 k-points, spin-polarised): 71 s on 16 vCPUs (Intel Xeon)"}], "GGAs with dispersion forces": [{"method": "BEEF-vdW", "program": "VASP 6.6.1", "values": {"formation energy": -1.258}, "magnetic_order": "antiferromagnetic"}, {"method": "optB86b-vdW", "program": "VASP 6.6.1", "values": {"formation energy": -1.405}, "magnetic_order": "antiferromagnetic"}, {"method": "optB88-vdW", "program": "VASP 6.6.1", "values": {"formation energy": -1.495}, "magnetic_order": "antiferromagnetic"}, {"method": "PBE+D3", "program": "our DFT code", "values": {"formation energy": -1.303}, "magnetic_order": "antiferromagnetic", "vCPU_hours": 1.9, "longest_run": "Our DFT code, PBE+D3 single point (40 atoms, 48 k-points, spin-polarised, light settings): 41 s on 16 vCPUs (Intel Xeon)"}, {"method": "rev-vdW-DF2", "program": "VASP 6.6.1", "values": {"formation energy": -1.386}, "magnetic_order": "antiferromagnetic"}, {"method": "revPBE+D3", "program": "our DFT code", "values": {"formation energy": -1.21}, "magnetic_order": "antiferromagnetic", "vCPU_hours": 2.1, "longest_run": "Our DFT code, revPBE+D3 relaxation (40 atoms, 100 k-points, spin-polarised, 5 steps): 60 s on 16 vCPUs (Intel Xeon)"}, {"method": "rVV10", "program": "VASP 6.6.1", "values": {"formation energy": -1.462}, "magnetic_order": "antiferromagnetic"}, {"method": "vdW-DF-cx", "program": "VASP 6.6.1", "values": {"formation energy": -1.336}, "magnetic_order": "antiferromagnetic"}, {"method": "vdW-DF2", "program": "VASP 6.6.1", "values": {"formation energy": -1.588}, "magnetic_order": "antiferromagnetic"}, {"method": "vdW-DF3-opt2", "program": "VASP 6.6.1", "values": {"formation energy": -1.421}, "magnetic_order": "antiferromagnetic"}], "meta-GGAs": [{"method": "LAK", "program": "VASP 6.6.1", "values": {"formation energy": -1.566}, "magnetic_order": "antiferromagnetic"}, {"method": "MS2", "program": "VASP 6.6.1", "values": {"formation energy": -1.244}, "magnetic_order": "antiferromagnetic"}, {"method": "revTPSS", "program": "VASP 6.6.1", "notes": ["In our tests this functional took one or more elements, which it isn't run on, to energies that seem too low by over 0.1 eV per atom. A compound could do the same."], "values": {"formation energy": -1.194}, "magnetic_order": "antiferromagnetic"}, {"method": "r²SCAN", "program": "our DFT code", "values": {"formation energy": -1.438, "cohesive energy": 4.98}, "magnetic_order": "antiferromagnetic", "vCPU_hours": 3.3, "longest_run": "Our DFT code, r²SCAN relaxation (40 atoms, 54 k-points, spin-polarised, 6 steps): 56 s on 16 vCPUs (Intel Xeon)"}, {"method": "r²SCAN", "program": "VASP 6.6.1", "values": {"formation energy": -1.456, "cohesive energy": 4.96}, "magnetic_order": "antiferromagnetic"}, {"method": "r²SCAN+D3", "program": "our DFT code", "values": {"formation energy": -1.465}, "magnetic_order": "antiferromagnetic", "vCPU_hours": 2.5, "longest_run": "Our DFT code, r²SCAN+D3 single point (20 atoms, 96 k-points, spin-polarised, light settings): 71 s on 16 vCPUs (AMD EPYC)"}, {"method": "r²SCAN+D4", "program": "our DFT code", "values": {"formation energy": -1.463}, "magnetic_order": "antiferromagnetic", "vCPU_hours": 3.1, "longest_run": "Our DFT code, r²SCAN+D4 single point (20 atoms, 96 k-points, spin-polarised, light settings): 2.4 min on 16 vCPUs (Intel Xeon)"}, {"method": "r²SCAN+rVV10", "program": "our DFT code", "values": {"formation energy": -1.47, "cohesive energy": 5.13}, "magnetic_order": "antiferromagnetic", "vCPU_hours": 3.1, "longest_run": "Our DFT code, r²SCAN+rVV10 single point (20 atoms, 96 k-points, spin-polarised, light settings): 94 s on 16 vCPUs (AMD EPYC)"}, {"method": "SCAN", "program": "VASP 6.6.1", "values": {"formation energy": -1.432}, "magnetic_order": "antiferromagnetic"}, {"method": "r²SCAN+rVV10, corrected for spin–orbit coupling", "program": "our DFT code", "structure_from": "r²SCAN+rVV10", "spin_orbit_shift_from": {"formation energy": "r²SCAN+rVV10+SOC in our DFT code"}, "values": {"formation energy": -1.476}, "vCPU_hours": 2.0, "longest_run": "Our DFT code, r²SCAN+rVV10+SOC single point with band energies (20 atoms, 72 k-points, with a search for the band edges over many further k-points): 5.6 min on 16 vCPUs (AMD EPYC)"}, {"method": "r²SCAN, corrected for spin–orbit coupling", "program": "our DFT code", "structure_from": "r²SCAN", "spin_orbit_shift_from": {"formation energy": "r²SCAN+SOC in our DFT code"}, "values": {"formation energy": -1.444}, "vCPU_hours": 2.4, "longest_run": "Our DFT code, r²SCAN+SOC single point with band energies (20 atoms, 72 k-points, with a search for the band edges over many further k-points): 7.8 min on 16 vCPUs (AMD EPYC)"}], "hybrid functionals": [{"method": "B3LYP", "program": "our DFT code", "values": {"formation energy": -1.421}, "magnetic_order": "antiferromagnetic", "vCPU_hours": 14, "longest_run": "Our DFT code, B3LYP relaxation (20 atoms, 32 k-points, spin-polarised, 6 steps): 17 min on 16 vCPUs (Intel Xeon)"}, {"method": "HSE06", "program": "our DFT code", "values": {"formation energy": -1.257}, "magnetic_order": "antiferromagnetic", "vCPU_hours": 9.9, "longest_run": "Our DFT code, HSE06 relaxation (20 atoms, 32 k-points, spin-polarised, 5 steps): 7.8 min on 16 vCPUs (AMD EPYC)"}, {"method": "HSE06+D3", "program": "our DFT code", "values": {"formation energy": -1.284}, "magnetic_order": "antiferromagnetic", "vCPU_hours": 8.5, "longest_run": "Our DFT code, HSE06+D3 relaxation (20 atoms, 32 k-points, spin-polarised, 6 steps): 5.7 min on 16 vCPUs (AMD EPYC)"}, {"method": "HSEsol", "program": "our DFT code", "values": {"formation energy": -1.317}, "magnetic_order": "antiferromagnetic", "vCPU_hours": 13, "longest_run": "Our DFT code, HSEsol relaxation (20 atoms, 32 k-points, spin-polarised, 6 steps): 15 min on 16 vCPUs (AMD EPYC)"}, {"method": "PBE0", "program": "our DFT code", "values": {"formation energy": -1.273}, "magnetic_order": "antiferromagnetic", "vCPU_hours": 12, "longest_run": "Our DFT code, PBE0 relaxation (20 atoms, 32 k-points, spin-polarised, 5 steps): 5.3 min on 16 vCPUs (AMD EPYC)"}, {"method": "r²SCAN0", "program": "our DFT code", "values": {"formation energy": -1.418}, "magnetic_order": "antiferromagnetic", "vCPU_hours": 9.6, "longest_run": "Our DFT code, r²SCAN0 relaxation (20 atoms, 32 k-points, spin-polarised, 5 steps): 4.5 min on 16 vCPUs (AMD EPYC)"}, {"method": "r²SCANh", "program": "our DFT code", "values": {"formation energy": -1.421}, "magnetic_order": "antiferromagnetic", "vCPU_hours": 9.8, "longest_run": "Our DFT code, r²SCANh relaxation (20 atoms, 32 k-points, spin-polarised, 6 steps): 6.5 min on 16 vCPUs (AMD EPYC)"}, {"method": "HSE06, corrected for spin–orbit coupling", "program": "our DFT code", "structure_from": "HSE06", "spin_orbit_shift_from": {"formation energy": "r²SCAN+SOC in our DFT code"}, "values": {"formation energy": -1.263}, "vCPU_hours": 2.0, "longest_run": "Our DFT code, r²SCAN+SOC single point with band energies (20 atoms, 72 k-points, with a search for the band edges over many further k-points): 6.3 min on 16 vCPUs (AMD EPYC)"}]}, "without_a_value": [{"methods": ["AM05 in VASP"], "why": "It ran, and gave no value of this that we count. Its report says: Elemental O couldn't be calculated in AM05, so there is no formation energy."}, {"methods": ["OFR2 in VASP"], "why": "Our set-up doesn't run it."}]}